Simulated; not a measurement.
{"formula": "Y2AuAl6Si4", "space_group": "R-3m", "property": "surface energy and work function", "of": {"face": "(0 0 0 1)", "termination": "Al, with Si at 0.65 Å beneath it as cut"}, "method": {"name": "r²SCAN on a slab", "program": "dft", "known_error": "In our r²SCAN tests, work functions were 0.2 eV too low on average and up to 0.7 (37 faces of 16 crystals), and five elements' mean surface energies within 21% of measurement; compounds' are untested."}, "notes": ["The surface stress is rough: in our test on one face of a metal, it went from 0.8 to 1.9 N/m with the mesh and the thickness.", "The cut breaks 13.2 Al–Si (2.52 Å) bonds per nm², besides 19.8 Al–Al (3.05 Å) contacts, for the two new faces together.", "The slab is bare and stoichiometric. A learned potential (PET-OMat) chose its cut and starting positions, from which r²SCAN relaxed it. A reconstruction may have been missed, and no other thickness was tried.", "The values leave out spin–orbit coupling."], "structure": {"cell": {"a": 4.182, "c": 50.526}, "sites": [["Y", "6c", 0, 0, 0.4343], ["Au", "3a", 0, 0, 0], ["Al", "6c", 0, 0, 0.0514], ["Al", "6c", 0, 0, 0.1852], ["Al", "6c", 0, 0, 0.3171], ["Si", "6c", 0, 0, 0.1354], ["Si", "6c", 0, 0, 0.2664]], "relaxed_in": "r²SCAN", "starting_structure": "a calculated one, made by putting other elements into a structure from the Materials Project or the Crystallography Open Database and relaxing it with the learned potential PET-OMat", "slab": {"atoms": 13, "thickness_A": 16.8, "surface_cell": {"a": 4.18, "b": 4.18, "gamma": 120.0}}}, "values": {"surface_energy_J_per_m2": 0.95, "work_function_eV": 4.14, "tensile_surface_stress_averaged_over_directions_N_per_m": 1.6, "outer_atoms_move_out_from_slab_middle_A": {"Al": -0.12}}, "ground_state": {"method": "r²SCAN", "program": "dft", "energy_above_hull_meV_per_atom": 0, "magnetic_order": "none"}, "run_times": {"this_property": ["The learned potential PET-OMat, first guess at the structure, which DFT may not use (13 atoms): 8 s on 4 vCPUs (Intel Xeon).", "The learned potential PET-OMat, screening and relaxations of candidate slabs, 5 runs: from 18 s (at most 112 atoms, 1 face) to 5.5 min (at most 112 atoms, 13 faces) on 16 vCPUs, summing to 11 min.", "r²SCAN relaxation in a fixed cell, 3 runs (cell with vacuum): from 13 s (13 atoms, 81 k-points, 5 steps) to 88 s (39 atoms, 27 k-points, 6 steps) on 16 vCPUs, summing to 2.4 min.", "r²SCAN single point (13 atoms, 169 k-points, cell with vacuum): 20 s on 4 vCPUs (Intel Xeon).", "r²SCAN single point, 5 runs: from 22 s (13 atoms, 676 k-points) to 85 s (39 atoms, 52 k-points, cell with vacuum) on 16 vCPUs, summing to 3.9 min.", "Together these used 4.7 vCPU-hours.", "These runs were for 3 cuts of its faces together."]}}